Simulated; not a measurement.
{"formula": "Y12Ni6Sb", "space_group": "Im-3", "property": "magnetic ordering temperature, exchange couplings and magnons", "method": {"name": "r²SCAN linear response, with a classical Monte Carlo", "program": "The DFT code and UppASD 6.0.2"}, "notes": ["The spins are turned slightly, with all the electrons free to relax, and the energy is mapped on E = −Σ J e·e over pairs of unit vectors, so a positive J favours parallel spins.", "The response is on a k-mesh of 216 points, with 202 empty bands and a smearing of 0.1 eV.", "The model leaves out anisotropy, which can hold a collinear order against a small gain.", "The Curie–Weiss temperature is much rougher than an ordering temperature, and can have the wrong sign where couplings compete.", "A coupling's neighbours are the number of such pairs that an atom of its first site has, on average.", "The values leave out spin–orbit coupling."], "caution": "Some of these results are doubtful; see the notes after them.", "values": {"curie_temperature_K": null, "mean_field_temperature_K": null, "curie_weiss_temperature_K": 2.7, "model_keeps_the_order": false, "magnon_bandwidth_meV": null, "mean_spins_with_what_they_induce_μB": {"Ni": 0.19}, "chief_couplings": [{"pair": "Ni–Ni", "distance_Å": 2.37, "neighbours": 1, "J_meV": 0.33}, {"pair": "Ni–Ni", "distance_Å": 3.87, "neighbours": 4, "J_meV": -0.03}, {"pair": "Ni–Ni", "distance_Å": 6.22, "neighbours": 8, "J_meV": 0.02}, {"pair": "Ni–Ni", "distance_Å": 7.33, "neighbours": 4, "J_meV": 0.01}, {"pair": "Ni–Ni", "distance_Å": 7.86, "neighbours": 8, "J_meV": 0.02}, {"pair": "Ni–Ni", "distance_Å": 9.74, "neighbours": 6, "J_meV": 0.01}]}, "structure": {"cell": {"a": 9.74}, "sites": [["Y", "24g", 0, 0.1891, 0.3064], ["Ni", "12e", 0.1214, 0, 0.5], ["Sb", "2a", 0, 0, 0]], "relaxed_in": "r²SCAN", "starting_structure": "a calculated one from the Alexandria database"}, "ground_state": {"method": "r²SCAN", "program": "dft", "energy_above_hull_meV_per_atom": 0, "magnetic_order": "ferromagnetic", "kind_of_order_is_decided_in_this_method": false}, "notes_on_the_results": {"notes": ["No d or f shell in it has a moment of over 0.25 μB, so the model takes the atoms with the largest moments for its spins. Such moments needn't act as rigid spins, so its temperatures may be far off.", "In this calculation it is a metal.", "All of one atom's couplings add up to: Ni +0.70 meV. The model fades them out between 7 and 14 Å, and each sum is of the faded ones, though the chief couplings are given whole.", "Cooled in UppASD, the model ends in another collinear order, 0.02 meV per spin below this order. That gain is 4.5% of the cooled state's energy. In that state the Ni–Ni pairs at 3.87 Å that are parallel in this order have a mean cosine of −1.00, and the Ni–Ni pairs at 7.33 Å that are parallel in this order have a mean cosine of −1.00.", "In a classical Monte Carlo (UppASD) the cooled state orders at 1.8 K, against 2.8 K in mean field. Since that state isn't the collinear order that was calculated, neither of its temperatures is given as a value. Couplings from small turns may not hold so far from the calculated order, so they suggest only that turning some spins would lower it. Moments this small change their size as they turn, which the model leaves out, so the temperatures may be wrong by a factor of two or more.", "The remaining notes are on the crystal's structure and ground state.", "The magnetic order is undecided, since a rougher run with opposed spins, which are slight within the atomic spheres, ended near or below parallel spins and wasn't followed up. DFT often gives a metal weak moments that the real one lacks, so this one's may not be real."]}, "run_times": {"this_property": ["r²SCAN single point (19 atoms, 32 k-points, spin-polarised, light settings): 44 s on 4 vCPUs (Intel Xeon).", "r²SCAN single point with exchange couplings (19 atoms, 6×6×6 k-mesh, spin-polarised): 35 min on 16 vCPUs (AMD EPYC).", "UppASD, classical Heisenberg Monte Carlo temperature scan with the model's ground state (6 spins and 447 couplings per cell, supercells of some thousands of spins): 65 s on 16 vCPUs (AMD EPYC).", "Together these used 9.6 vCPU-hours."]}}